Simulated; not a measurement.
{"formula": "Ta2O5", "space_group": "Cm", "property": "band gap", "method": {"name": "HSE06, without phonons or spin–orbit coupling, but for the values that name the coupling", "program": "dft"}, "notes": ["HSE06's band edges were sought on its k-mesh, at points where the ground state's bands lie at or near their edges, and where its own levels pointed to a narrower gap. So a place that symmetry doesn't fix is usually taken from those bands, and is only rough.", "The change that spin–orbit coupling makes to the gap is from HSE06 made self-consistent with it.", "Coordinates of k are in the reciprocal axes of the conventional cell."], "caution": "The crystal's structure or ground state is in some doubt; see the notes after the results.", "structure": {"cell": {"a": 12.646, "b": 6.989, "c": 7.149, "beta": 121.84}, "sites": [["Ta", "2a", 0, 0, 0], ["Ta", "2a", 0.0483, 0, 0.5536], ["Ta", "2a", 0.4796, 0, 0.4523], ["Ta", "2a", 0.5438, 0, 0.0457], ["Ta", "4b", 0.2739, 0.2641, 0.0405], ["O", "2a", 0.0739, 0, 0.3191], ["O", "2a", 0.3158, 0, 0.161], ["O", "2a", 0.5091, 0, 0.7393], ["O", "2a", 0.5946, 0, 0.3662], ["O", "2a", 0.7285, 0, 0.1449], ["O", "2a", 0.8262, 0, 0.9457], ["O", "2a", 0.9562, 0, 0.7042], ["O", "4b", 0.1249, 0.208, 0.0603], ["O", "4b", 0.165, 0.1949, 0.737], ["O", "4b", 0.4238, 0.2005, 0.9943], ["O", "4b", 0.4255, 0.269, 0.3751]], "relaxed_in": "r²SCAN", "starting_structure": "a calculated one from the Materials Project"}, "values": {"band_gap_eV": 4.67, "gap_type": "indirect", "valence_top_at": "near k = (0.71, 0, −0.7)", "conduction_bottom_at": "near k = (0, 0.39, 0.49)", "least_direct_gap_eV": 4.76, "least_direct_gap_at": "near k = (0.02, 0.41, 0.49)", "band_gap_with_spin_orbit_eV": 4.63, "least_direct_gap_with_spin_orbit_eV": 4.71}, "measured": ["Measured on Ta2O5 (phase not stated): band gap 4.0 eV.", "Measured on Ta2O5 (Amm2): band gap 4.0 eV (powder, diffuse reflectance).", "Measured on Ta2O5 (phase not stated): band gap 4.0 eV (approximate).", "Measured on Ta2O5 (phase not stated): band gap 3.9 eV."], "ground_state": {"method": "r²SCAN", "program": "dft", "energy_above_hull_meV_per_atom": 56, "band_gap_eV": 3.6, "band_gap_with_spin_orbit_eV": 3.56, "magnetic_order": "none"}, "notes_on_the_results": {"notes": ["The remaining notes are on the crystal's structure and ground state.", "The crystal lies 56 meV per atom above another structure of this formula, one built by analogy with a form of Nb₂O₅, in space group C2/c.", "Another structure of this formula, one from the Materials Project in space group C2/m, lies 42 meV per atom below the crystal."], "on_the_method": {"known_error": "In our tests on 35 oxides of early transition metals to which it gave over 4 eV, HSE06's gap was always wider than the measured one, mostly an edge of absorption, by 1.0 eV on average."}}, "run_times": {"this_property": ["HSE06 single point with band energies, 2 runs (21 atoms): 44 s (16 k-points, bands at 3 k-points) and 54 s (3×3×3 k-mesh, bands at 9 k-points) on 16 vCPUs (AMD EPYC).", "HSE06+SOC single point with band energies (21 atoms, 16 k-points, bands at 3 k-points): 2.4 min on 32 vCPUs (AMD EPYC).", "Together these used 1.7 vCPU-hours."]}}